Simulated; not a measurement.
{"material": "amorphous Sb₅₉Se₄₁", "family": "selector and phase-change alloys", "design": {"base": "Sb", "second": "Se", "second_percent": 41, "third": null, "third_percent": 0, "fourth": null, "fourth_percent": 0}, "nominal_atomic_percent": {"Sb": 59.0, "Se": 41.0}, "method": "One cell of this glass, which learned potentials quenched from the melt and DFT then relaxed. One cell's values scatter about the glass's. The melts were cooled under a load, which was chosen to bring six trial glasses near their measured densities. So fast a quench leaves more disorder than a real glass has, and the composition may really crystallise or unmix. VASP then calculated the cells in r²SCAN+rVV10 at one k-point, without spin. A cell counts as relaxed if no force is over 0.15 eV/Å. A learned potential proposes how the ions follow a strain or a field, and directions in which it slides are pinned. That can leave one cell's modulus a fifth too high. The moduli are Voigt's averages, an upper bound. Neighbours are counted within 0.4 Å of the sum of their covalent radii but not across four-membered rings, and their means are over the atoms. The mean bond length averages each kind of bond's median. The formation energy is from the elements' crystals and molecules, whose runs had their own cutoff and k-meshes, with no correction. The electrons' responses are plain r²SCAN's. The spectrum is of independent electrons on a finer mesh, with the empty bands raised by HSE06's shift. Tauc's line is fitted where α is 100,000 to 400,000 per cm. The index is at 1550 nm, from that spectrum alone. The index leaves out the defects' absorption, below the Tauc gap or under 0.25 eV in r²SCAN. A nearly gapless cell's index can be a fifth from the others'.", "check_against_measurements": {"summary": "Against measurements on chalcogenide films and glasses, this method's mean error, and its root-mean-square error in a change, were: density 3% low and 4% (32 cases, and 1 with no value); Young's modulus 14% low and 20% (32 cases); index 7% high and 11% (18 cases); dielectric constant κ 4% high and 24% (8 cases, and 2 with no value); Tauc gap 22% low and 29% (27 cases). Over amorphous materials of all sorts, they were 1% high and 2% for 50 bond lengths, and 1% high and 13% for 53 coordination numbers. Between like materials the Tauc gap did no better than predicting no change. There were too few cases to judge dielectric constant κ. No formation energy or thermal conductivity was compared.", "properties": {"density": {"bar": "met", "least_change_taken_as_resolved": "10%"}, "Young's modulus": {"bar": "missed, with an error in a change of 20%, against a bar of 13% and 44% for predicting no change", "least_change_taken_as_resolved": "22%"}, "refractive index": {"bar": "missed, with an error in a change of 11%, against a bar of 3.5% and 22% for predicting no change", "least_change_taken_as_resolved": "13%"}, "mean bond length": {"bar": "missed, with an error in a change of 2.7% among films, against a bar of 2% and 22% for predicting no change", "least_change_taken_as_resolved": "4%"}, "mean coordination number": {"bar": "missed, with an error in a change of 13% (15% among films), against a bar of 10% and 69% for predicting no change", "least_change_taken_as_resolved": "17%"}}, "failed": {"Tauc gap, between like materials": "an error in a change of 29%, against a bar of 9% and 24% for predicting no change"}}, "atoms_in_the_cell": {"Sb": 58, "Se": 40}, "density_g_per_cm3": 5.467, "youngs_modulus_gpa": 20.592, "mean_coordination": 2.714, "mean_bond_length_angstrom": 2.74, "formation_energy_ev_per_atom": -0.064, "static_dielectric_constant": 32.834, "refractive_index": 4.384, "tauc_gap_ev": 0.702, "bulk_modulus_gpa": 17.457, "shear_modulus_gpa": 7.9, "electronic_dielectric_constant": 16.124, "hse06_gap_between_levels_at_gamma_ev": 1.056, "failures": [], "structure_from_the_learned_potential": {"cubic_cell_side_angstrom": 14.332, "positions_angstrom": {"Sb": [[10.944, 5.063, 9.987], [1.149, 8.636, 7.539], [14.05, 2.066, 8.391], [6.736, 8.372, 14.173], [1.635, 5.031, 12.818], [9.109, 3.735, 1.979], [11.798, 7.09, 6.417], [3.691, 5.494, 9.329], [5.871, 14.16, 0.596], [7.525, 10.103, 8.184], [7.855, 6.818, 4.642], [3.031, 1.103, 13.803], [4.547, 1.704, 2.946], [3.65, 3.682, 4.937], [1.44, 12.654, 0.715], [2.764, 7.984, 14.115], [14.04, 9.593, 5.237], [4.635, 3.502, 13.342], [5.071, 5.426, 1.232], [0.542, 7.399, 3.485], [4.585, 10.191, 13.517], [1.796, 11.517, 4.826], [0.99, 2.285, 12.08], [11.008, 9.83, 5.802], [7.432, 0.91, 11.577], [10.943, 8.736, 0.226], [1.898, 6.445, 5.82], [6.224, 10.441, 3.604], [0.379, 9.263, 13.106], [2.55, 4.811, 2.452], [7.106, 2.326, 14.036], [2.545, 9.14, 2.39], [13.043, 7.963, 8.954], [7.367, 4.358, 10.023], [6.688, 1.576, 8.002], [9.46, 5.256, 6.499], [7.101, 8.53, 11.283], [6.292, 12.693, 12.411], [11.827, 12.188, 0.123], [0.272, 13.125, 11.081], [4.237, 13.552, 4.331], [13.136, 5.493, 12.734], [4.856, 7.327, 5.723], [11.856, 0.983, 2.563], [10.45, 1.201, 10.769], [9.048, 10.639, 11.825], [12.523, 10.828, 8.699], [0.951, 13.467, 6.85], [8.434, 13.23, 1.612], [12.503, 13.156, 5.916], [6.714, 4.399, 3.451], [10.549, 7.007, 3.426], [3.968, 13.719, 10.995], [14.014, 4.565, 5.418], [10.294, 2.701, 13.323], [1.894, 1.984, 1.933], [4.647, 12.667, 8.328], [9.064, 13.492, 6.298]], "Se": [[9.803, 13.832, 13.758], [2.019, 2.105, 9.648], [1.37, 2.508, 5.515], [6.146, 4.086, 7.654], [9.845, 2.914, 8.873], [0.908, 13.43, 3.264], [14.206, 10.479, 1.065], [4.685, 7.681, 8.371], [12.738, 3.408, 14.191], [10.717, 4.16, 3.993], [8.206, 1.565, 5.918], [12.779, 2.587, 10.648], [4.413, 0.604, 7.048], [9.19, 1.156, 2.865], [13.287, 7.211, 0.339], [13.701, 13.987, 13.975], [5.1, 1.77, 10.641], [1.055, 11.771, 8.821], [8.441, 10.341, 0.239], [10.552, 8.443, 12.042], [13.596, 4.585, 7.966], [8.333, 9.839, 5.797], [6.778, 12.958, 4.462], [11.639, 12.729, 2.681], [1.901, 11.471, 12.244], [4.809, 7.931, 2.876], [9.536, 6.685, 1.031], [5.441, 5.738, 11.302], [8.724, 6.393, 9.015], [4.858, 9.95, 5.83], [7.405, 12.806, 8.474], [11.097, 13.849, 8.021], [4.45, 11.853, 2.112], [4.767, 9.681, 10.961], [12.322, 1.295, 5.077], [1.748, 6.597, 10.728], [9.912, 9.89, 9.164], [12.433, 11.718, 11.185], [10.621, 9.739, 3.262], [9.585, 4.994, 12.247]]}}, "structure_relaxed_by_dft": {"cubic_cell_side_angstrom": 14.588, "positions_angstrom": {"Sb": [[10.679, 5.247, 10.266], [0.994, 9.21, 7.142], [14.537, 2.271, 8.779], [6.84, 8.832, 0.092], [1.547, 5.201, 13.156], [9.32, 3.698, 2.14], [12.134, 7.26, 6.279], [3.381, 5.611, 9.19], [6.101, 14.272, 0.962], [7.738, 9.921, 8.313], [8.009, 6.881, 4.886], [3.191, 1.308, 14.302], [4.796, 1.756, 3.391], [3.93, 3.965, 5.057], [1.608, 12.764, 0.412], [2.929, 8.209, 14.217], [14.167, 10.014, 4.706], [5.02, 3.431, 13.741], [5.356, 5.431, 1.252], [0.357, 7.622, 3.246], [4.648, 10.601, 14.019], [1.853, 11.896, 4.64], [1.091, 2.329, 12.545], [11.323, 10.027, 5.757], [7.841, 0.706, 12.062], [11.254, 8.822, 0.251], [1.778, 6.916, 5.608], [6.216, 10.389, 3.718], [0.529, 9.355, 12.996], [2.791, 4.951, 2.524], [7.358, 2.123, 14.559], [2.5, 9.284, 2.284], [13.311, 8.401, 8.738], [6.894, 4.454, 10.046], [7.104, 1.235, 8.011], [9.819, 5.197, 6.408], [7.136, 8.616, 11.748], [6.496, 12.897, 13.02], [12.2, 12.265, 14.545], [0.163, 13.204, 10.987], [4.508, 13.938, 5.001], [13.315, 5.515, 12.911], [4.724, 7.548, 6.018], [12.11, 0.765, 2.115], [10.913, 1.323, 11.023], [9.134, 10.698, 12.057], [12.213, 11.134, 8.71], [0.762, 13.851, 6.66], [8.741, 13.348, 1.774], [12.612, 13.784, 5.73], [6.931, 4.519, 3.573], [10.521, 7.25, 3.501], [4.174, 13.903, 11.597], [14.537, 4.645, 5.709], [10.51, 2.756, 13.588], [2.152, 2.122, 2.266], [4.782, 11.918, 9.498], [9.077, 14.277, 6.489]], "Se": [[10.097, 13.995, 14.151], [2.212, 2.266, 10.152], [1.764, 2.749, 5.983], [5.641, 4.454, 7.814], [9.854, 2.956, 9.307], [1.092, 13.635, 2.825], [0.029, 10.631, 0.749], [3.952, 8.063, 8.496], [12.848, 3.547, 14.532], [10.982, 4.301, 4.132], [8.044, 1.978, 5.745], [13.15, 2.772, 10.936], [4.771, 0.084, 7.471], [9.602, 1.096, 3.017], [13.539, 7.399, 0.122], [14.075, 14.105, 13.975], [5.587, 1.433, 10.923], [0.495, 12.05, 8.538], [8.692, 10.696, 0.266], [10.673, 8.538, 12.365], [14.03, 4.779, 8.224], [8.681, 10.53, 6.034], [6.87, 12.994, 4.605], [12.036, 12.793, 2.514], [1.894, 11.474, 11.899], [4.686, 8.027, 3.058], [9.738, 6.825, 1.066], [4.978, 5.814, 11.225], [8.573, 6.367, 9.218], [4.891, 10.154, 5.993], [7.34, 12.263, 9.417], [11.433, 0.475, 7.627], [4.665, 11.751, 2.057], [4.813, 9.791, 11.277], [13.275, 1.311, 4.361], [1.471, 6.665, 11.027], [10.054, 9.604, 9.484], [12.589, 11.817, 11.284], [10.531, 9.923, 3.307], [9.589, 4.972, 12.63]]}}, "run_times": ["melt and quench on a learned NEP in LAMMPS, and an anneal on PET-MAD-S 1.6, 6 runs (98 to 102 atoms): 809 to 1,423 s each on 4 vCPUs (AMD EPYC, Intel Xeon).", "r²SCAN+rVV10 relaxation in VASP, 6 runs (98 to 102 atoms): 457 to 1,535 s each on 16 vCPUs (AMD EPYC, Intel Xeon).", "r²SCAN response to a field in VASP, 3 runs (98 to 102 atoms): 2,495 to 3,554 s each on 16 vCPUs (AMD EPYC, Intel Xeon).", "r²SCAN+rVV10 force constants in VASP, 3 runs (98 to 102 atoms): 390 to 673 s each on 16 vCPUs (AMD EPYC, Intel Xeon).", "r²SCAN+rVV10 elastic constants in VASP, 6 runs (98 to 102 atoms): 691 to 1,235 s each on 16 vCPUs (AMD EPYC, Intel Xeon).", "HSE06 levels in VASP, 4 runs (98 to 102 atoms): 150 to 266 s each on 16 vCPUs (AMD EPYC, Intel Xeon).", "r²SCAN optical spectrum in VASP, 4 runs (98 to 102 atoms): 394 to 894 s each on 16 vCPUs (AMD EPYC, Intel Xeon).", "r²SCAN response to a field in VASP, with no result: 76 s on 16 vCPUs (Intel Xeon)."]}